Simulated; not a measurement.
{"formula": "Tl2ZnSe4", "space_group": "I-4", "property": "spin–orbit splittings at the band edges", "method": {"name": "r²SCAN with spin–orbit coupling", "program": "dft", "known_error": "In our tests on 11 semiconductors with no atom heavier than tellurium, r²SCAN's split-off energies were typically 5% under the measured ones (in Carrier and Wei, arXiv:cond-mat/0403409), while its gaps are usually too narrow, and its spin splittings have had only one test against measurement (Sakano et al., arXiv:1205.3005)."}, "notes": ["The bands, and so the gap, were made self-consistent with spin–orbit coupling, with no atom moved.", "The remaining notes are on the crystal's structure and ground state.", "Without spin–orbit coupling, a narrow gap in r²SCAN+rVV10 of a compound of Sb, Te, Hg or Tl can be too wide as well as too narrow.", "With spin–orbit coupling a gap in r²SCAN+rVV10 is usually too narrow, so it needn't be nearer the real one than the gap without."], "caution": "Some of these results are doubtful; see the notes after them.", "values": {"r²SCAN_gap_without_the_coupling_eV": 0.58, "r²SCAN_gap_with_the_coupling_eV": 0.47, "valence_top_at": "Γ", "conduction_bottom_at": "Γ", "valence_split_off_energy_eV": 0.35, "valence_spin_splitting_meV": 0, "valence_spin_splitting_coefficient_α_eV_Å": 0.34, "conduction_spin_splitting_meV": 0, "conduction_spin_splitting_coefficient_α_eV_Å": 0.36}, "structure": {"cell": {"a": 5.738, "c": 11.72}, "sites": [["Tl", "2a", 0, 0, 0], ["Tl", "2c", 0, 0.5, 0.25], ["Zn", "2b", 0, 0, 0.5], ["Se", "8g", 0.2015, 0.2657, 0.6318]], "relaxed_in": "r²SCAN+rVV10", "starting_structure": "a calculated one from the Alexandria database"}, "ground_state": {"method": "r²SCAN+rVV10", "program": "dft", "energy_above_hull_meV_per_atom": 45, "magnetic_order": "none"}, "notes_on_the_results": {"notes": ["r²SCAN's gap with the coupling, 0.47 eV, is well under HSE06's with spin–orbit coupling, 0.86, which can make the spin splittings many times too large.", "Without the coupling, the valence edge at Γ has three levels within 114 meV. With it, the second pair of levels there lies 79 meV lower than the first, and the third 406 meV lower. That fits one threefold level which the crystal field has split, with a split-off energy of 353 meV, though the levels' orbitals weren't examined.", "Without the coupling, the conduction edge isn't a threefold level that lies clear of the other bands, so it gets no split-off energy.", "Spins at the valence edge: the band's two branches lie within 1 meV of each other. Near Γ they part by 2αk, with a linear coefficient α of 0.34 eV Å across [0 0 1] and next to nothing along it. The two branches carry next to no spin.", "Spins at the conduction edge: the band's two branches lie within 1 meV of each other. Near Γ they part by 2αk, with a linear coefficient α of 0.36 eV Å across [0 0 1] and next to nothing along it. The spins turn the opposite way to k as k goes round the point, in Dresselhaus's pattern. Their component along any one axis makes up at most 50% of their squared length, with each direction of k weighted by its splitting squared. Rashba's pattern makes up 0% of the spins' squared length, with the same weights."]}, "run_times": {"this_property": ["r²SCAN single point, 2 runs (7 atoms): 15 s (4×4×4 k-mesh) and 18 s (200 k-points) on 4 vCPUs (Intel Xeon).", "r²SCAN single point with band energies, 2 runs (7 atoms, 128 k-points): 14 s (bands at 3 k-points) and 49 s (bands at 97 k-points) on 4 vCPUs (Intel Xeon).", "r²SCAN+SOC single point with band energies (7 atoms, 75 k-points, with a search for the band edges over many further k-points): 48 s on 16 vCPUs (Intel Xeon).", "Together these used 19 vCPU-minutes."]}}